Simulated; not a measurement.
{"formula": "Tl2SrCaF6", "space_group": "P2_1/c", "property": "Bader charges", "method": {"name": "r²SCAN, with Bader's analysis of the density", "program": "our DFT code", "known_error": "In our tests on over 100 crystals, our DFT code's and VASP's mean charges of an element differed by 0.01 e in the median, and by about 0.3 e at most, in perchlorates, where our DFT code's match a calculation with all the electrons."}, "notes": ["A Bader charge is not an oxidation state: in a salt it's usually smaller, and in an alloy it also counts how the atoms share the space.", "Our own script averages the atoms' charges, and gives any maximum of the density on a bond between two like atoms of a non-metal or metalloid to those atoms.", "The values leave out spin–orbit coupling.", "The remaining notes are on the crystal's structure and ground state.", "Without spin–orbit coupling, the gap in r²SCAN of a halide of Tl or Pb is typically about 10% too narrow.", "With spin–orbit coupling a gap in r²SCAN is usually too narrow, so it needn't be nearer the real one than the gap without."], "values": {"mean_charges_e": {"Tl": 0.86, "Sr": 1.7, "Ca": 1.67, "F": -0.85}, "mean_basin_volumes_Å3": {"Tl": 29.7, "Sr": 16.6, "Ca": 11.5, "F": 16.4}}, "structure": {"cell": {"a": 6.471, "b": 6.387, "c": 10.991, "beta": 124.98}, "sites": [["Tl", "4e", 0.2716, 0.0194, 0.7532], ["Sr", "2a", 0, 0, 0], ["Ca", "2d", 0.5, 0, 0.5], ["F", "4e", 0.1743, 0.0198, 0.2598], ["F", "4e", 0.3002, 0.7301, 0.0544], ["F", "4e", 0.3304, 0.2399, 0.055]], "relaxed_in": "r²SCAN", "starting_structure": "a calculated one from the Alexandria database"}, "ground_state": {"method": "r²SCAN", "program": "our DFT code", "energy_above_hull_meV_per_atom": 65, "magnetic_order": "none"}, "run_times": {"this_property": ["Our DFT code, r²SCAN single point with Bader charges (20 atoms, 96 k-points): 15 s on 16 vCPUs (Intel Xeon)."]}}